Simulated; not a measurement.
{"formula": "Na2Sr2MoO6", "space_group": "C2/m", "property": "spin–orbit splittings at the band edges", "method": {"name": "r²SCAN with spin–orbit coupling", "program": "dft", "known_error": "In our tests on 11 semiconductors with no atom heavier than tellurium, r²SCAN's split-off energies were typically 5% under the measured ones (in Carrier and Wei, arXiv:cond-mat/0403409), while its gaps are usually too narrow, and its spin splittings have had only one test against measurement (Sakano et al., arXiv:1205.3005)."}, "notes": ["The bands, and so the gap, were made self-consistent with spin–orbit coupling, with no atom moved.", "The crystal has an inversion, which with time reversal keeps every level twofold, so no band's spins are split.", "The remaining notes are on the crystal's structure and ground state.", "The gap in r²SCAN is typically 20 to 30% too narrow, by our tests."], "values": {"r²SCAN_gap_without_the_coupling_eV": 2.99, "r²SCAN_gap_with_the_coupling_eV": 2.99, "valence_top_at": "Γ", "conduction_bottom_at": "Γ", "valence_spin_splitting_meV": 0, "valence_spin_splitting_coefficient_α_eV_Å": 0, "conduction_spin_splitting_meV": 0, "conduction_spin_splitting_coefficient_α_eV_Å": 0}, "structure": {"cell": {"a": 6.091, "b": 10.247, "c": 5.801, "beta": 104.18}, "sites": [["Na", "4g", 0, 0.1379, 0], ["Sr", "4h", 0, 0.338, 0.5], ["Mo", "2c", 0, 0, 0.5], ["O", "4i", 0.2094, 0, 0.2981], ["O", "8j", 0.1773, 0.137, 0.6911]], "relaxed_in": "r²SCAN", "starting_structure": "a calculated one from the Alexandria database"}, "ground_state": {"method": "r²SCAN", "program": "dft", "energy_above_hull_meV_per_atom": 99, "magnetic_order": "none"}, "notes_on_the_results": {"notes": ["Without the coupling, neither edge is a threefold level that lies clear of the other bands, so no split-off energy is given."]}, "run_times": {"this_property": ["r²SCAN+SOC single point with band energies (11 atoms, 60 k-points, with a search for the band edges): 52 s on 16 vCPUs (AMD EPYC)."]}}